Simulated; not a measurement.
{"step": "Si2H6* + Cl* → SiH3SiH2* + HCl*", "face": "Mo(111)", "about": "Part of a network of reactions for the thermal atomic layer deposition of Mo on itself. The slab was cut from the crystal at rev-vdW-DF2's lattice (a = 3.149 Å), and is 9.7 Å thick, with its lowest 50% of atoms held. In rev-vdW-DF2 its surface energy is 8% above that of the lowest face that was tried, (110). In rev-vdW-DF2's tests of this slab with Cl, CO and an adatom, a finer k-mesh than the energies' moved an energy of adsorption by up to 0.03 eV (1.5%), a wider cell (where the site was the same) by 0.010 eV (0.6%), and more held layers by 0.06 eV (3.7%), where the percentages are of those energies' mean size.", "method": "Plane-wave PAW DFT in our DFT code. rev-vdW-DF2 made the structures and vibrations, from starts that learned potentials proposed, and r²SCAN+rVV10, optB88-vdW and RPBE are single points on those structures. optB88-vdW is close kin to rev-vdW-DF2, so their agreement shows little, and RPBE has no dispersion, so it binds large fragments too weakly. A star marks what is adsorbed. Each fragment is alone in its cell on a clean face, where a film that grows is crowded and rough. Energies are electronic, with no zero-point energy unless they say so. The slab is Mo84, with its lowest 42 atoms held, in a cell of 1.20 nm² by 27.5 Å, with a dipole correction. Its k-mesh is 2×2 shifted for structures and 3×3 shifted for energies, which are extrapolated from a Gaussian smearing of 0.2 eV. Each energy had a search for lower electronic states. rev-vdW-DF2's also tested for a magnet, and the other methods have spin only where it found one. Reactants and products are each at their lowest found, and apart, from runs that aren't among those timed here. For a metal complex that any cycle doses, a whole silane, H2, O2, O3 and N2O, that is only among the forms in which it lands from the gas.", "search": "The learned potential PET-MAD began 36 scans and 80 guesses with the bonds half made, and refined the lowest.", "known_errors": ["Against 9 binding energies of H, O and small molecules on Ru, Rh and Ir, derived from measurements, the mean absolute error was 0.33 eV (29% of the mean size) in rev-vdW-DF2, 0.49 (43%) in r²SCAN+rVV10, 0.33 (29%) in optB88-vdW and 0.29 (25%) in RPBE. In rev-vdW-DF2, all of them were too strong. RPBE's error is mostly that of NH₃ and two alkanes, which it binds too weakly or not at all. In rev-vdW-DF2, 7 differences between them of over 0.2 eV (0.61 on average) were 25% off, and 100% had the right sign. So rev-vdW-DF2 missed our pass mark (0.2 eV and 25%, with differences under 50% off and 85% right in sign). Trends between faces are barely tested. No measured case had a halogen, a precursor or a large ligand, or was on Mo or a compound.", "A random 162 steps were searched again on PET-MAD alone, about three times as hard and from another seed. In rev-vdW-DF2 its top was over 0.1 eV lower (about 14% of a typical barrier) in 24, and that much higher in 11. Only 10 of the lower ones were converged saddles that lead to the products, and those were at most 0.5 eV lower.", "As a test of the program alone, VASP made r²SCAN+rVV10 single points on the same structures for 1099 steps of smaller fragments without spin. Its barriers differed from our DFT code's by a mean 0.004 eV (0.6% of their mean size), and by at most 0.03."], "outcome": "Its barrier is unknown, which doesn't show that the step is slow. The search with the potential found no path from these reactants to these products.", "notes": ["HCl* has no energy, as it relaxed to Cl* + H*."], "run_times": ["a search for a fragment's poses with the learned potential PET-MAD (92 atoms): 418 s on 16 vCPUs (AMD EPYC).", "a search for a step's saddles with the learned potential PET-MAD (93 atoms): 1,193 s on 16 vCPUs (Intel Xeon)."]}